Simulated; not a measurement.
{"formula": "LiCa2AlSi2", "space_group": "Ibam", "property": "band gap", "method": {"name": "HSE06, without phonons or spin–orbit coupling", "program": "dft", "known_error": "In our tests HSE06 closed several narrow gaps, of up to 0.3 eV, and an optical one of 0.75 eV. A zero can also be false where the real crystal has a lower symmetry."}, "caution": "The crystal's structure or ground state is in some doubt; see the notes after the results.", "values": {"band_gap_eV": 0.0}, "structure": {"cell": {"a": 6.03, "b": 13.933, "c": 6.061}, "sites": [["Li", "4a", 0, 0, 0.25], ["Ca", "8j", 0.2393, 0.1658, 0], ["Al", "4b", 0.5, 0, 0.25], ["Si", "8j", 0.234, 0.3905, 0]], "relaxed_in": "r²SCAN", "starting_structure": "a calculated one from the Alexandria database"}, "ground_state": {"method": "r²SCAN", "program": "dft", "energy_above_hull_meV_per_atom": 0, "band_gap_eV": 0.0, "magnetic_order": "none"}, "notes_on_the_results": {"notes": ["The bands touch, cross or nearly do, so any gap is under 0.05 eV.", "The band edges aren't followed once the gap has closed, so how far the bands overlap or have crossed is unknown.", "The remaining notes are on the crystal's structure and ground state.", "The ground state's bands, in r²SCAN, touch or overlap only slightly, and that functional can close a real gap."]}, "run_times": {"this_property": ["HSE06 single point with band energies (12 atoms, 64 k-points, bands at 6 k-points): 29 s on 16 vCPUs (Intel Xeon)."]}}